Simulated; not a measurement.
{"formula": "Pr2OCl3", "space_group": "C2/m", "property": "effective masses", "method": {"name": "r²SCAN+rVV10 without spin–orbit coupling or phonons, as the bare bands' conductivity masses, averaged over each edge's carriers at 300 K", "program": "Our DFT code and BoltzTraP2 26.3.1"}, "notes": ["A carrier's mass is the harmonic mean over directions.", "The distance to the next band is the least at one k-point, among the states within 0.1 eV of the edge.", "A density-of-states mass gives the effective density of states at 300 K, and can lie under the conductivity mass where a band isn't parabolic.", "Real 4f levels, which are left out, can lie within the gap, and then take the place of a band edge.", "Values are capped at 50 mₑ. A heavier mass is only rough, and the interpolation's noise can make it far too light.", "Coordinates of k are in the reciprocal axes of the conventional cell.", "The remaining notes are on the crystal's structure and ground state.", "Pr is calculated as trivalent, with its 4f electrons held in the core, so their moment and levels are left out. Its PAW file is pslibrary's, regenerated with an added f projector that was set by agreement with VASP.", "Pr's filled 4f level can really lie above the anions' bands, and narrow the gap greatly.", "The gap of a halide in r²SCAN+rVV10 is typically 25 to 35% too narrow, by our tests."], "caution": "Some of these results are doubtful; see the notes after them.", "values": {"electron_mass_mₑ": 3.3, "electron_masses_by_direction_mₑ": {"at 18° from [10−1]": 2.7, "along b": 3.3, "at 6° from [101]": 4.4}, "electron_density_of_states_mass_mₑ": 7.1, "effective_density_of_conduction_states_at_300_K_per_cm3": 4.8e+20, "conduction_bottom_at": "near k = (0.5, 0.16, −0.08)", "distance_to_the_next_conduction_band_eV": 0.17, "hole_mass_mₑ": 31, "hole_masses_by_direction_mₑ": {"along c": 16, "along b": 40, "normal to the bc plane": "over 50"}, "hole_density_of_states_mass_mₑ": 17, "effective_density_of_valence_states_at_300_K_per_cm3": 1.8e+21, "valence_top_at": "zone-boundary point k = (0, 0, 0.5)", "distance_to_the_next_valence_band_eV": "over 3"}, "structure": {"cell": {"a": 15.5, "b": 4.096, "c": 10.383, "beta": 116.88}, "sites": [["Pr", "4i", 0.0898, 0, 0.4472], ["Pr", "4i", 0.3657, 0, 0.207], ["O", "4i", 0.0833, 0, 0.6732], ["Cl", "4i", 0.1604, 0, 0.0159], ["Cl", "4i", 0.2669, 0, 0.3843], ["Cl", "4i", 0.4462, 0, 0.7716]], "relaxed_in": "r²SCAN+rVV10", "starting_structure": "a calculated one from the Open Quantum Materials Database"}, "ground_state": {"method": "r²SCAN+rVV10", "program": "our DFT code", "energy_above_hull_meV_per_atom": 24, "magnetic_order_without_4f_moments": "none"}, "notes_on_the_results": {"notes": ["The conduction band comes within 0.02 eV of its bottom at the zone-boundary point k = (0, 0, 0.5) too.", "Holes, whose edge lies at the zone-boundary point k = (0, 0, 0.5): 15.5 mₑ along c, 40.1 along b and 120 normal to the bc plane, with a harmonic mean of 30.7. Their density-of-states mass, with all bands and valleys, is 16.9 mₑ. At the edge's own wavevector, the next band lies 3.97 eV lower. Among the states within 0.1 eV of the edge, that vertical distance falls to about 3.84 eV."], "on_the_method": {"known_error": "We have no test on bands as narrow as its electrons' and holes', whose masses depend strongly on the functional, and whose real carriers often hop as small polarons."}}, "run_times": {"this_property": ["Our DFT code, r²SCAN+rVV10 single point with band energies, 5 runs (12 atoms, 36 k-points): from 8 s (bands at 58 k-points) to 22 s (bands at 320 k-points) on 16 vCPUs (Intel Xeon), summing to 79 s.", "Our DFT code, r²SCAN+rVV10 single point with band energies (12 atoms, 36 k-points, bands at 1 k-point): 12 s on 4 vCPUs (Intel Xeon).", "BoltzTraP2, band interpolation and Boltzmann transport (12 atoms, 4 bands, 497 irreducible k-points): 4 s on 4 vCPUs (AMD EPYC).", "Together these used 22 vCPU-minutes."]}}